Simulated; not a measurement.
{"formula": "BiRhTe", "space_group": "P2_13", "property": "electronic permittivity and Born charges", "method": {"name": "HSE06 perturbation theory, with the ions held, on the structure from r²SCAN", "program": "dft", "known_error": "In our tests of HSE06 on 19 crystals without moments, the electronic permittivity was typically 2% from the measured one, and at worst 35% too low."}, "notes": ["The structure's stability wasn't tested in HSE06.", "The remaining notes are on the crystal's structure and ground state.", "The ground state's two gaps alone don't show whether spin–orbit coupling has inverted the bands.", "Without spin–orbit coupling, the gap in r²SCAN of a compound of Pb, Bi or Po can be far wider than the real one, as it is in PbTe and Bi₂Te₃."], "caution": "Some of these results are doubtful; see the notes after them.", "structure": {"cell": {"a": 6.567}, "sites": [["Bi", "4a", 0.1188, 0.1188, 0.1188], ["Rh", "4a", 0.7561, 0.7561, 0.7561], ["Te", "4a", 0.3767, 0.3767, 0.3767]], "relaxed_in": "r²SCAN", "starting_structure": "a calculated one from the Materials Project"}, "values": {"electronic_permittivity": null, "refractive_index": null, "principal_refractive_indices": null, "birefringence": null, "reflectance_below_the_gap": null, "electronic_polarisability_Å3_per_formula_unit": null, "electronic_permittivity_tensor": null, "born_charges_e": null}, "ground_state": {"method": "r²SCAN", "program": "dft", "energy_above_hull_meV_per_atom": 0, "magnetic_order": "none"}, "notes_on_the_results": {"notes": ["The numbers that follow are only as calculated, and are too unsure to count as results. The response to a field didn't converge with the k-points of our usual mesh, and no finer one was run.", "Electronic permittivity ε∞, with the ions held: 24.08. Well below the gap and above the vibrations, the mean gives a refractive index of 4.907.", "Born charges in e, as means over directions: Bi +3.73 (principal values +3.32, +3.32 and +4.56), Rh −4.14 (principal values −6.33, −3.05 and −3.05), Te +0.41 (principal values +0.14, +0.14 and +0.95).", "Where the gap without exact exchange is narrow or closed, as it is here, HSE06's electronic permittivity can be far off.", "Spin–orbit coupling may invert the bands, and these values, which leave it out, could then be far off."]}, "run_times": {"this_property": ["HSE06 single point (12 atoms, 32 k-points): 38 s on 16 vCPUs (Intel Xeon).", "HSE06 DFPT permittivity and Born charges with their ground state (12 atoms, 32 k-points): 7.5 min on 32 vCPUs (Intel Xeon).", "Together these used 4.2 vCPU-hours."]}}